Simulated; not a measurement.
{"formula": "Ag2ClF2", "space_group": "Fddd", "property": "relaxed structure and formation energy", "method": {"name": "r²SCAN", "program": "dft", "known_error": "On oxides and halides in our tests, it missed measured formation enthalpies by 0.07 eV per atom and volumes by 1% on average. Its competing phases and elements may have used any of our builds. Put on one zero, their energies agreed within 0.13 meV per atom in nine of ten, but about one magnetic run in fifty ended in another state."}, "notes": ["A learned potential took the relaxation's first steps, and DFT finished it. No distortion of lower symmetry was looked for, except any that an order of spins or orbitals brings, so the crystal may be unstable against one.", "The hull is built from a list of measured and predicted phases of these elements, in the same method. Most of those were relaxed by a learned potential and then loosely by DFT, which in a few left the potential's cell as it was.", "In our tests the cohesive energies of 22 transition metals missed by 0.4 eV per atom on average, and a compound carries its elements' errors in proportion.", "The formation energy is relative to fcc Ag, Cl₂ molecules and F₂ molecules.", "Our list of phases has no other structure of this formula, so none was compared.", "Its gap is called direct or indirect in the zone of the magnetic cell, which is twice as large as the crystal's primitive cell and folds its bands.", "r²SCAN can choose the wrong magnetic order, or give one to a crystal that really has none."], "caution": "Some of these results are doubtful; see the notes after them.", "values": {"formation_energy_eV_per_atom": -1.043, "energy_above_hull_meV_per_atom": 10, "cohesive_energy_eV_per_atom": 2.8, "band_gap_eV": 0.11, "gap_is_direct": false, "least_direct_gap_eV": 0.2, "density_g_per_cm3": 5.7, "volume_Å3_per_atom": 16.86, "magnetic_order": "antiferromagnetic", "kind_of_order_is_decided_in_this_method": true, "net_moment_μB_per_formula_unit": 0.0, "dimensions_of_bonding": 3, "is_polar": false, "nearest_neighbours_Å": {"Ag–F": 2.22, "Ag–Cl": 2.48}, "neighbours": {"Ag": "4 F (2 at 2.22 and 2 at 2.44 Å) and 3 Cl (1 at 2.48 and 2 at 3.10 Å)", "Cl": "6 Ag (2 at 2.48 and 4 at 3.10 Å, the nearest two 180° apart)", "F": "4 Ag (2 at 2.22 and 2 at 2.44 Å)"}, "shortest_distances_of_other_pairs_Å": {"Ag–Ag": 3.58}, "lowest_mixture_of_other_formulas": [{"formula": "AgF2", "space_group": "Pbca", "share_of_atoms": 0.6, "formation_energy_eV_per_atom": -1.328, "structure_is_from": "the Materials Project"}, {"formula": "AgCl", "space_group": "Fm-3m", "share_of_atoms": 0.4, "formation_energy_eV_per_atom": -0.642, "structure_is_from": "the Materials Project"}], "energy_above_that_mixture_meV_per_atom": 10}, "structure": {"origin_choice": 2, "cell": {"a": 7.739, "b": 9.01, "c": 9.672}, "sites": [["Ag", "16f", 0.125, 0.4, 0.125], ["Cl", "8a", 0.125, 0.125, 0.125], ["F", "16g", 0.125, 0.125, 0.4842]], "relaxed_in": "r²SCAN", "before_relaxation": {"source": "a calculated one from the Alexandria database", "space_group": "Fddd", "origin_choice": 2, "cell": {"a": 7.897, "b": 9.128, "c": 9.904}, "sites": [["Ag", "16f", 0.125, 0.3981, 0.125], ["Cl", "8a", 0.125, 0.125, 0.125], ["F", "16g", 0.125, 0.125, 0.4821]]}}, "notes_on_the_results": {"notes": ["Through its 3 Cl and 4 F, Ag shares edges with 11 Ag, and corners with 5 Ag.", "The relaxed crystal is itself among the listed phases, one from Alexandria.", "In r²SCAN, a gap as narrow as this crystal's is often half the real one, or less."]}, "run_times": {"relaxation_and_ground_state": ["The learned potential PET-MAD, first guess at the structure, which DFT may not use (10 atoms): 10 s on 4 vCPUs (AMD EPYC).", "r²SCAN single point, 8 runs (10 atoms): from 8 s (4×4×4 k-mesh, spin-polarised) to 33 s (5×5×5 k-mesh, spin-polarised, light settings) on 4 vCPUs (Intel Xeon), summing to 2.4 min.", "r²SCAN single point, 8 runs (spin-polarised): from 11 s (20 atoms, 64 k-points, light settings) to 65 s (20 atoms, 300 k-points) on 16 vCPUs (Intel Xeon), summing to 3.1 min.", "r²SCAN relaxation, 3 runs (spin-polarised): from 34 s (10 atoms, 245 k-points, 6 steps) to 85 s (20 atoms, 300 k-points, 4 steps) on 16 vCPUs (Intel Xeon), summing to 2.9 min.", "r²SCAN single point with band energies, 3 runs (20 atoms, 300 k-points, spin-polarised): from 30 s (bands at 10 k-points) to 73 s (bands at 128 k-points) on 16 vCPUs (Intel Xeon), summing to 2.4 min.", "Together these used 2.4 vCPU-hours."]}}